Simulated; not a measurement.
{"material": "AlN with Zr on 6.25% of the cation sites and compensating vacancies on 2.08% of the cation sites, as a (0001) film at 0% biaxial strain", "series": ["AlN with 3 X on cation sites and 1 cation vacancy, in a cell of 48 formula units, as a film at 0% strain: the element X changes", "AlN with 3 Zr on cation sites and 1 cation vacancy, in a cell of 48 formula units, as a film: the strain changes"], "method": "Plane-wave PAW DFT in our DFT code, with static nuclei, in a neutral periodic cell of 48 formula units, Al44Zr3N48. Structures were searched with the learned potential PET-MAD, which also proposed the steps, and relaxed on r²SCAN+rVV10's forces at the k-point (¼, ¼, ¼). Values in r²SCAN, PBEsol and LDA are each relaxed again in that functional, on its own lattice, and HSE06's are single points on the r²SCAN+rVV10 structures. Energies, gaps and charges are taken on four k-points that include Γ, after a search for lower electronic states, which also tries spin in the main method, and in the others if the gap is narrow. A gap is between the last filled and the first empty level there, a defect's included. The smooth cutoff is centred at 570 eV, or 510 eV in HSE06. The film is a bulk cell with no surfaces, whose plane is held at this strain from the same composition's stress-free wurtzite phase (positive is tensile). Its height is free. The cations are in one fixed quasi-random arrangement. Coordinations are Hoppe's effective ones, with their weighted bond lengths. PET-MAD tried each compensating vacancy or guest anion on each site in turn, separately in each stress-free phase. The layered structure is the wurtzite's own cell, relaxed with each column's mean buckling held at zero, so it needn't be a minimum. Two cells' levels are lined up by the mean electrostatic potential at their N atoms. There is no vibrational, surface or interface energy.", "known_errors": ["The checks against measurements give mean differences, for r²SCAN+rVV10 unless another method is named. Our marks were set beforehand. A value's is in brackets, and changes between compositions or stresses have to be within 50% of their size, with 80% going the right way.", "The lattice constant a, against AlScN and GaScN films: 0.8% off on 13 values (mark 1%); the changes are 31% off; 9 of 9 go the right way. This met our marks.", "The ratio c/a, against AlScN, AlBN, GaScN and ZnMgO films: 0.9% off on 20 values (mark 1.5%); the changes are 33% off; 12 of 12 go the right way. This met our marks.", "The HSE06 gap, against AlScN, AlBN, AlYN and ZnMgO films: 12% off on 13 values (mark 10%); the changes are 39% off; 7 of 8 go the right way. This missed our marks.", "The dopant's share past which rock salt is lower than wurtzite, against where it first appears in films: 33% off on 4 values (mark 25%). This missed our marks. It's 49% against 35 to 40% in AlScN, 37% against 58% in ZnMgO, and 19% against 30% in AlCrN.", "Other dopants weren't checked, nor the effects of vacancies or strain.", "VASP's r²SCAN+rVV10 differs by 1% on 7 energies (of 339 meV per formula unit on average).", "In undoped crystals, on 33 energies (of 350 meV per formula unit on average), the differences from the RPA are 3% for r²SCAN+rVV10, 5% for r²SCAN, 9% for PBEsol, 6% for LDA and 4% for HSE06.", "A doped cell's stress-free phases are searched twice, the second time harder. So a lower form may remain.", "Another quasi-random arrangement of the dopants changed 36 energies between phases by 5% on average, and 27 meV per formula unit at most."], "energy_over_the_wurtzite_phase_meV_per_formula_unit": {"layered hexagonal (held flat)": {"r²SCAN+rVV10": 327.6, "r²SCAN": 333.6, "PBEsol": 290.4, "LDA": 294.6, "HSE06": 322.6, "methods_agree_on_the_sign": "yes"}}, "lowest_of_these": {"r²SCAN+rVV10": "wurtzite", "r²SCAN": "wurtzite", "PBEsol": "wurtzite", "LDA": "wurtzite", "HSE06": "wurtzite"}, "changes": {"from": "AlN with Zr on 6.25% of the cation sites and compensating vacancies on 2.08% of the cation sites, stress-free", "the layered hexagonal (held flat) phase's energy over the wurtzite phase's, in meV per formula unit": {"r²SCAN+rVV10": 171.4, "r²SCAN": 167.8, "PBEsol": 167.4, "LDA": 175.7, "HSE06": 169.9, "methods_agree_on_the_sign": "yes"}, "the wurtzite phase's gap, in eV": {"r²SCAN+rVV10": 0.0, "r²SCAN": 0.0, "PBEsol": 0.0, "LDA": 0.0, "HSE06": 0.0, "methods_agree_on_the_sign": "too close to tell"}, "the wurtzite phase's last filled and first empty levels, in eV": {"HSE06": [0.0, 0.0]}}, "phases": {"wurtzite": {"search": "PET-MAD relaxed 17 starts, of which 17 kept this phase, and r²SCAN+rVV10 refined 1.", "r²SCAN+rVV10": {"a_A": 3.149, "c_A": 4.957, "c_over_a": 1.574, "mean_u": 0.3876, "least_and_most_buckling_of_a_column_A": [0.35, 0.62], "volume_per_cation_site_A3": 21.28, "by_element": {"Al": {"coordination": 4.0, "bond_A": 1.892, "bader_charge_e": 2.5}, "Zr": {"coordination": 3.9, "bond_A": 2.055, "bader_charge_e": 2.31}, "N": {"coordination": 3.9, "bond_A": 1.898, "bader_charge_e": -2.44}}, "mean_stress_in_the_plane_GPa": 0.0}, "r²SCAN": {"a_A": 3.153, "c_A": 4.965}, "PBEsol": {"a_A": 3.158, "c_A": 4.96}, "LDA": {"a_A": 3.134, "c_A": 4.92}, "gap_eV": {"r²SCAN+rVV10": 2.86, "r²SCAN": 2.87, "PBEsol": 2.43, "LDA": 2.41, "HSE06": 3.71}, "lowest_sites_found": [{"what": "cation vacancy", "bonded_sites": ["N", "N", "N", "N"], "nearest_dopant_A": 3.1}]}, "layered hexagonal (held flat)": {"r²SCAN+rVV10": {"a_A": 3.149, "c_A": 4.44, "c_over_a": 1.41, "mean_u": 0.5, "least_and_most_buckling_of_a_column_A": [0.0, 0.0], "volume_per_cation_site_A3": 19.06, "by_element": {"Al": {"coordination": 3.6, "bond_A": 1.837, "bader_charge_e": 2.52}, "Zr": {"coordination": 4.2, "bond_A": 2.026, "bader_charge_e": 2.31}, "N": {"coordination": 3.5, "bond_A": 1.845, "bader_charge_e": -2.46}}, "mean_stress_in_the_plane_GPa": -28.5}, "r²SCAN": {"a_A": 3.153, "c_A": 4.456}, "PBEsol": {"a_A": 3.158, "c_A": 4.434}, "LDA": {"a_A": 3.134, "c_A": 4.386}, "gap_eV": {"r²SCAN+rVV10": 2.82, "r²SCAN": 2.85, "PBEsol": 2.37, "LDA": 2.35, "HSE06": 3.59}, "last_filled_and_first_empty_levels'_shifts_from_the_wurtzite_phase_eV": {"HSE06": [0.26, 0.14]}}}, "r²SCAN+rVV10_structure_of_the_wurtzite_phase": {"cell_A": [[9.447, 0.0, 0.0], [0.0, 10.908, 0.0], [0.0, 0.0, 9.914]], "fractional_positions": {"Al": "0.0009 0.0034 0.0014; 0.1638 0.2540 0.0004; 0.0013 0.1666 0.2508; 0.1640 0.4182 0.2497; 0.9954 0.0005 0.5017; 0.1630 0.2566 0.5028; 0.9992 0.1688 0.7529; 0.1622 0.4196 0.7562; 0.9941 0.4991 0.9998; 0.1656 0.7474 0.0007; 0.0038 0.6649 0.2516; 0.1608 0.9127 0.2448; 0.9988 0.4990 0.5016; 0.1621 0.7452 0.5020; 0.0000 0.6659 0.7497; 0.1620 0.9157 0.7567; 0.3305 0.0010 0.0047; 0.5001 0.2492 0.0043; 0.3294 0.1710 0.2456; 0.4963 0.4101 0.2547; 0.5033 0.2497 0.4989; 0.3303 0.1656 0.7587; 0.3321 0.5004 0.0045; 0.4932 0.7554 0.9932; 0.3286 0.6669 0.2522; 0.5020 0.9167 0.2456; 0.3292 0.5021 0.4984; 0.5066 0.7438 0.5022; 0.3296 0.6710 0.7505; 0.5028 0.9156 0.7547; 0.6682 0.0005 0.9998; 0.8341 0.2528 0.9992; 0.6682 0.1652 0.2492; 0.8369 0.4083 0.2499; 0.6726 0.9989 0.5010; 0.8341 0.2488 0.5016; 0.6701 0.1617 0.7529; 0.8395 0.4178 0.7562; 0.8418 0.7575 0.9937; 0.8371 0.9193 0.2504; 0.6742 0.5022 0.4890; 0.8323 0.7494 0.5010; 0.6734 0.6698 0.7656; 0.8359 0.9178 0.7507", "Zr": "0.3318 0.9993 0.4922; 0.5046 0.4184 0.7490; 0.6679 0.6565 0.2075", "N": "0.0014 0.0023 0.1926; 0.1644 0.2525 0.1924; 0.0024 0.1658 0.4439; 0.1649 0.4191 0.4413; 0.0016 0.0020 0.6925; 0.1679 0.2520 0.6950; 0.0024 0.1655 0.9428; 0.1660 0.4203 0.9464; 0.9980 0.5006 0.1935; 0.1662 0.7476 0.1921; 0.9980 0.6646 0.4432; 0.1519 0.9085 0.4372; 0.0024 0.5016 0.6909; 0.1648 0.7534 0.6923; 0.0017 0.6672 0.9399; 0.1661 0.9154 0.9478; 0.3305 0.0007 0.2029; 0.4989 0.2451 0.1959; 0.3309 0.1803 0.4381; 0.4984 0.4168 0.4542; 0.3309 0.9978 0.7008; 0.4997 0.2333 0.6892; 0.3299 0.1649 0.9488; 0.4791 0.4064 0.9445; 0.3334 0.5005 0.1981; 0.4811 0.7563 0.1856; 0.3334 0.6694 0.4439; 0.5133 0.9094 0.4384; 0.3202 0.5082 0.6887; 0.5016 0.7493 0.6959; 0.3311 0.6669 0.9407; 0.4964 0.9229 0.9445; 0.6681 0.9978 0.1916; 0.8354 0.2438 0.1927; 0.6671 0.1643 0.4417; 0.8390 0.4117 0.4434; 0.6677 0.9969 0.6923; 0.8318 0.2482 0.6917; 0.6660 0.1659 0.9437; 0.8504 0.4071 0.9373; 0.6659 0.4788 0.2203; 0.8533 0.7583 0.1866; 0.6697 0.6686 0.4366; 0.8345 0.9164 0.4422; 0.6849 0.5112 0.6864; 0.8357 0.7530 0.6942; 0.6677 0.6887 0.9563; 0.8372 0.9234 0.9406"}}, "run_times": ["one phase's search with PET-MAD, and its r²SCAN+rVV10 relaxations in our DFT code, 2 runs (95 atoms): 582 to 1,042 s each on 4 vCPUs (AMD EPYC).", "one phase's r²SCAN+rVV10 relaxations in our DFT code as a clamped film, with starts and steps from PET-MAD (95 atoms): 146 s on 8 vCPUs (AMD EPYC).", "one route's r²SCAN+rVV10 relaxations and elastic bands in our DFT code, with starts and steps from PET-MAD (95 atoms): 431 s on 8 vCPUs (AMD EPYC 9755).", "r²SCAN+rVV10 single points in our DFT code, with a search for lower electronic states and Bader charges (95 atoms): 397 s on 8 vCPUs (AMD EPYC 9755).", "the phases, bands and saddle relaxed again in r²SCAN, in our DFT code, with steps from PET-MAD (95 atoms): 411 s on 8 vCPUs (AMD EPYC 9755).", "r²SCAN single points in our DFT code, with a search for lower electronic states (95 atoms): 181 s on 8 vCPUs (AMD EPYC 9755).", "the phases, bands and saddle relaxed again in PBEsol, in our DFT code, with steps from PET-MAD (95 atoms): 267 s on 8 vCPUs (AMD EPYC 9755).", "PBEsol single points in our DFT code, with a search for lower electronic states (95 atoms): 46 s on 8 vCPUs (AMD EPYC 9755).", "the phases, bands and saddle relaxed again in LDA, in our DFT code, with steps from PET-MAD (95 atoms): 273 s on 8 vCPUs (AMD EPYC 9755).", "LDA single points in our DFT code, with a search for lower electronic states (95 atoms): 37 s on 8 vCPUs (AMD EPYC 9755).", "HSE06 single points in our DFT code, with a search for lower electronic states (95 atoms): 22 s on one H100."]}